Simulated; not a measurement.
{"formula": "Ni2Pd4Cu3", "space_group": "C2/m", "property": "magnetocrystalline anisotropy and orbital moments", "method": {"name": "r²SCAN with spin–orbit coupling, in the projected form, by second variation, summed by tetrahedra", "program": "dft", "known_error": "On 20 ferromagnetic metals in our tests, given their measured structures and orders, it had the measured easy direction for 16 and the anisotropy constant within a factor of two for 10, but another order can reverse its sign. r²SCAN has no unique form for spins that can tilt. On 60 random magnets with small cells, in the DFT code but with smearing, older PAW data and coarser k-meshes, the spin–orbit part in its multicollinear form, which we trust less, differed from the projected form's by a median of 21%, and had the other sign for 6. In the projected form, second variation came within 10% of self-consistent runs for 56 of the 58 of those that had both."}, "notes": ["These values belong to the calculated collinear order, which may well not be the real one, and another order would have others.", "The anisotropy field is 2K/M, the magnetic hardness is √(K/μ₀M²), and the bound on the energy product is for a coercivity as large as that field.", "The anisotropy is for 0 K, and includes the dipolar energy. We haven't tested the orbital moments against measurements.", "An element's sites are numbered as they come in the structure.", "The remaining notes are on the crystal's structure and ground state.", "r²SCAN can give a metal moments that are too large, or that the real one lacks, and can choose the wrong order."], "caution": "The crystal's structure or ground state is in some doubt; see the notes after the results.", "structure": {"cell": {"a": 11.286, "b": 3.723, "c": 5.875, "beta": 109.13}, "sites": [["Ni", "4i", 0.3293, 0, 0.9998], ["Pd", "4i", 0.2244, 0, 0.32], ["Pd", "4i", 0.4525, 0, 0.6827], ["Cu", "2a", 0, 0, 0], ["Cu", "4i", 0.1118, 0, 0.6744]], "relaxed_in": "r²SCAN", "starting_structure": "a calculated one from the Alexandria database"}, "values": {"anisotropy_constant_MJ_per_m3": 0.18, "anisotropy_energy_meV_per_magnetic_atom": 0.066, "easy_axis": "[1 0 −0.59]", "hard_axis": "[0.30 0 1]", "direction_is_clear_of_the_k_point_error": true, "anisotropy_field_T": 2.0, "magnetic_hardness_parameter": 2.07, "bound_on_the_energy_product_kJ_per_m3": 11, "spin_magnetisation_T": 0.23, "orbital_moments_μB": {"spins along [1 0 −0.59]": {"Ni": 0.075, "Pd1": 0.018, "Pd2": 0.011, "Cu2": 0.003}, "spins along b": {"Ni": 0.078, "Pd1": 0.018, "Pd2": 0.013, "Cu2": 0.002}}}, "ground_state": {"method": "r²SCAN", "program": "dft", "energy_above_hull_meV_per_atom": 63, "magnetic_order": "ferromagnetic", "kind_of_order_is_decided_in_this_method": false}, "notes_on_the_results": {"notes": ["Spin–orbit coupling is added to the collinear state by second variation. In r²SCAN the spin moments within atomic spheres are Ni 0.94, Pd1 0.15, Pd2 0.12, Cu2 0.04 μB.", "The easiest direction is [1 0 −0.59]. Spins along b cost 0.066 meV per magnetic atom more, and along [0.30 0 1], the hardest, 0.155. The barrier between the first two is K = 0.181 MJ/m³, to within about 0.017 from the k-points and how they are summed.", "In meV per magnetic atom, the energy along b less that along [1 0 −0.59] is made of +0.079 from spin–orbit coupling in second variation with smearing, −0.012 from removing the smearing and −0.001 from the dipolar fields between the atoms (without a sample's shape). Half the change in each element's spin–orbit energy is Ni +0.031, Pd +0.048, Cu −0.003. That splits what two elements cause together equally between them, and would add up to the first part if second order were exact.", "Orbital moments are means over a site's atoms, projected on orthogonalised (Löwdin) atomic orbitals, in second variation, and positive where parallel to the atom's spin.", "The dipolar part is summed over the spin density of the run without spin–orbit coupling. It leaves out each atom's field on itself, taking an atom to be all the points that lie nearest to it.", "In its projected form, r²SCAN sees the spin density only along the direction that is being tested, so a tilt of the spins away from that direction has no exchange field.", "The finest k-mesh has 3,072 points. The directions' energies are summed on it by tetrahedra, which have no smearing but converge more slowly with the k-mesh. The density, the spin and orbital moments and the elements' shares have a Gaussian smearing of 0.1 eV. The PAW data and the cutoff, of 528 eV, are the defaults of the DFT code.", "The remaining notes are on the crystal's structure and ground state.", "The magnetic order is undecided, since the lowest states are too close to rank with confidence."]}, "run_times": {"this_property": ["r²SCAN single point (9 atoms, 384 k-points, spin-polarised): 30 s on 8 vCPUs (Intel Xeon).", "NumPy and SciPy, dipolar sum over the spin density: 3 s on 8 vCPUs (Intel Xeon).", "r²SCAN single point with force-theorem magnetic anisotropy, continued from the converged state, 2 runs (9 atoms, 384 k-points, spin-polarised): 64 s and 4.0 min (3,072-point k-mesh for the non-self-consistent bands) on 8 vCPUs (Intel Xeon).", "Together these used 45 vCPU-minutes."]}}